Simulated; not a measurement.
{"formula": "Ca2AuP", "space_group": "P2_1/m", "property": "electric field gradients and quadrupole couplings", "method": {"name": "r²SCAN", "program": "dft", "known_error": "These runs use's own PAW data, which differ from the ground state's."}, "notes": ["The gradients are for atoms at rest. Vzz is the tensor's principal value of largest size. A coupling is the size of eQVzz/h, for the isotope's tabulated quadrupole moment Q (Stone, IAEA, INDC(NDS)-0833, 2021). A site's number counts its element's sites in the structure's order.", "Spin–orbit coupling is left out, which can move the gradients at and beside Au. In our tests it moved some heavy elements' by next to nothing, and Bi's in Bi₂Se₃ by over half."], "caution": "Some of these results are doubtful; see the notes after them.", "values": {"sites": {"Ca1": {"Vzz_1e21_V_per_m2": 0.45, "asymmetry": 0.84, "isotope": "43Ca", "quadrupole_coupling_size_MHz": 0.445, "highest_NQR_line_MHz": 0.088}, "Ca2": {"Vzz_1e21_V_per_m2": 0.128, "asymmetry": 0.95, "isotope": "43Ca", "quadrupole_coupling_size_MHz": 0.126, "highest_NQR_line_MHz": 0.024}, "Au": {"Vzz_1e21_V_per_m2": 31.9, "asymmetry": 0.44, "Vzz_axis": "along c", "isotope": "197Au", "quadrupole_coupling_size_MHz": 422, "highest_NQR_line_MHz": 218}, "P": {"Vzz_1e21_V_per_m2": -1.41, "asymmetry": 0.19}}}, "structure": {"cell": {"a": 5.859, "b": 4.402, "c": 7.793, "beta": 109.87}, "sites": [["Ca", "2e", 0.2194, 0.25, 0.4315], ["Ca", "2e", 0.2323, 0.25, 0.9322], ["Au", "2e", 0.6787, 0.25, 0.7912], ["P", "2e", 0.6748, 0.25, 0.2944]], "relaxed_in": "r²SCAN", "starting_structure": "a calculated one from the Alexandria database"}, "ground_state": {"method": "r²SCAN", "program": "dft", "energy_above_hull_meV_per_atom": 21, "magnetic_order": "none"}, "notes_on_the_results": {"notes": ["By Löwdin's projections in the DFT code, Au's d orbitals hold 9.69 electrons, and dxy + dx²−y² − (dxz + dyz)/2 − dz² is −0.02, with z along the axis of Vzz. These counts move charge from anions to cations, so they compare only between sites with like neighbours, and to about 0.03 electron. A positive imbalance makes Vzz more positive, but uneven p orbitals, which aren't counted, often outweigh it.", "The gradient at Au is less sure than the known error says. Those of linear gold(I) were 11 to 38% too small, and those of square-planar gold(III) up to 1.9 mm/s off, most of all where the measured one is near zero.", "Where the asymmetry is near 1, Vzz's sign and axis say little.", "The remaining notes are on the crystal's structure and ground state.", "At its size, the gap in r²SCAN is typically 20 to 40% too narrow, by our tests, and can be under half the real one."]}, "run_times": {"this_property": ["r²SCAN single point with electric field gradients (8 atoms, 210 k-points): 11 s on 4 vCPUs (Intel Xeon).", "r²SCAN single point (8 atoms, 210 k-points): 16 s on 4 vCPUs (AMD EPYC).", "Together these used 1.8 vCPU-minutes."]}}